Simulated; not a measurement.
{"title": "The resistivity that dilute O adds to HfSi2", "method": "Plane-wave PAW DFT in our DFT code, at 570 eV with a Fermi–Dirac smearing of 0.1 eV. In a small cell of 72 sites, r²SCAN relaxed each defect from one or more shaken starts with no symmetry, and the lowest end was searched for lower electronic and magnetic states in each functional but LAK, which is run without spin, and only where r²SCAN finds no moment. A moment that gains under 0.01 eV is dropped. That form, and up to two within 0.2 eV of it, were then relaxed with their symmetry held in a large cell of 216 sites at the crystal's own lattice, which chose between them. The resistivity is that of a lone defect in the infinite metal, to all orders in the large cell's self-consistent potential (on 3×3×3 k-points), and is averaged over its equivalent sites and orientations. One at.% is one defect for each 100 of the crystal's atoms. At the Hf site and the Si site 4c (number 1), a separate search in that small cell began with the guest in holes beside the empty site, or in the place of an unlike neighbour that had moved onto it. A few of its lowest new ends were further starts, and were ranked in the large cell too. One is taken if it's lower by about 0.02 eV or more. PBEsol, RPBE and LAK take the same structure, scaled to their own volume of the crystal. It's the cold, dilute limit, with no phonons, clusters or Kondo effect, and with no spin–orbit coupling unless that is named.", "our tests": "In our r²SCAN tests on about ten symmetric defects in six good metals, a denser mesh or a smearing of 0.04 eV changed the resistivity by at most 2%, and a cell of half the size by at most 4% (or 5% for one very weak scatterer). On 28 impurities' places, about twice as many fresh starts of the same kinds found nothing lower by more than about 0.01 eV, but other kinds of start often did. The functionals' spread is no bound on the error. Every guest between the sites also had a separate search, which began with it in a host atom's place. That found a lower form for about one in twelve, all in compounds, and their records give that form or tell of it. About half of all the guests between the sites also had a wider search in VASP, which led to a form lower than ours for about 4% of them, so some of the rest probably have one too. Where H, B, C, N, O, F, P, S, Cl or Ar stands for a host atom, it was also searched from farther off that site. That found a lower form or pair at about one site in five, as their records say. Other guests had that search only in a few roomy hosts. About 600 of the searched sites also had a wider search in VASP, which led to a still lower form or pair at about 4% of them, so some of the rest probably have one too.", "lab check": "This method passed its lab check on elemental metals. The main method differed from the measured residual resistivities of 67 solutes and vacancies, in 12 elemental metals, by 30% on average, where our limit for passing is 35%. The 6 vacancies were off by a factor of 1.6 on average (5 too high), and the 12 solutes in cobalt by a factor of 1.6 on average (11 too low). The worst was a magnetic solute, too low by a factor of 4.9 in r²SCAN, but within a quarter in three other functionals. The main method differed from 6 less certain values, among them Ru's only two, by a factor of 2.3 on average. We found no measurement for Rh, Ir or a compound.", "host": {"formula": "HfSi2", "structure": "C49", "space group": "Cmcm (63)", "a, b and c in r²SCAN, Å": [3.657, 14.595, 3.641]}, "defects": [{"defect": "O between the sites", "the added resistivity in the dilute limit, in µΩ·cm per at.%, as a mean over directions": {"r²SCAN": 33.1, "PBEsol": 30.6, "RPBE": 31.9, "LAK": 34.2}, "the methods' range, as % of their mean": 11, "that resistivity along each axis, in r²SCAN": {"a": 23.2, "b": 60.3, "c": 15.8}, "that resistivity from the small cell, in r²SCAN": {"relaxed": 32.9, "relaxed, with spin–orbit coupling": 36.4}, "the relaxed defect, in r²SCAN": {"nearest atoms' distances from it, Å (and those of their sites in the perfect crystal)": ["1 Si at 1.64 (1.30)"], "largest move of a host atom, Å": 0.37, "swelling of the crystal at a fixed number of sites, Å³, from the stress": 13.5, "Bader charge, e": -1.59, "host atoms' median Bader charges, e": {"Hf": 1.46}}, "search": {"starts": 7, "of which ended in this form": 2, "next lowest ends, in r²SCAN": [{"eV higher, in the large cell": 0.19, "nearest atoms": {"Si": 1}, "shortest distance, Å": 1.63}, {"eV higher, in the small cell": 0.35, "nearest atoms": {"Si": 2}, "shortest distance, Å": 1.68}, {"eV higher, in the small cell": 0.4, "nearest atoms": {"Si": 1}, "shortest distance, Å": 1.66}]}}, {"defect": "O bound to a vacancy on the Hf site", "the added resistivity in the dilute limit, in µΩ·cm per at.%, as a mean over directions": {"r²SCAN": 78.7, "PBEsol": 74.1, "RPBE": 71.4, "LAK": 77.9}, "the methods' range, as % of their mean": 10, "that resistivity along each axis, in r²SCAN": {"a": 58.2, "b": 132.0, "c": 46.3}, "that resistivity from the small cell, in r²SCAN": {"relaxed": 79.5, "with the host's atoms left on their sites": 77.5, "relaxed, with spin–orbit coupling": 83.5}, "the relaxed defect, in r²SCAN": {"nearest atoms' distances from it, Å (and those of their sites in the perfect crystal)": ["1 Si at 1.68 (1.58)", "1 Si at 1.78 (2.08)"], "largest move of a host atom, Å": 0.36, "distance from the site's middle, Å": 1.69, "swelling of the crystal at a fixed number of sites, Å³, from the stress": 0.4, "Bader charge, e": -1.69, "host atoms' median Bader charges, e": {"Hf": 1.46}}, "search": {"starts": 9, "of which ended in this form": 1, "next lowest ends, in r²SCAN": [{"eV higher, in the large cell": 0.02, "nearest atoms": {"Si": 2}, "shortest distance, Å": 1.7}, {"eV higher, in the large cell": 0.04, "nearest atoms": {"Si": 3}, "shortest distance, Å": 1.77}, {"eV higher, in the small cell": 0.41, "nearest atoms": {"Si": 2}, "shortest distance, Å": 1.75}]}, "doubts": ["Some of these results are doubtful; see the notes after them."], "notes_on_the_results": {"doubts": ["Another form lies within 0.04 eV, and may be the real one."]}}, {"defect": "O bound to a vacancy on the Si site 4c (number 1)", "the added resistivity in the dilute limit, in µΩ·cm per at.%, as a mean over directions": {"r²SCAN": 52.6, "PBEsol": 49.6, "RPBE": 51.5, "LAK": 53.2}, "the methods' range, as % of their mean": 7, "that resistivity along each axis, in r²SCAN": {"a": 28.9, "b": 100.0, "c": 28.9}, "that resistivity from the small cell, in r²SCAN": {"relaxed": 56.9, "with the host's atoms left on their sites": 59.6, "relaxed, with spin–orbit coupling": 60.5}, "the relaxed defect, in r²SCAN": {"nearest atoms' distances from it, Å (and those of their sites in the perfect crystal)": ["1 Si at 1.69 (1.82)"], "largest move of a host atom, Å": 0.19, "distance from the site's middle, Å": 1.65, "swelling of the crystal at a fixed number of sites, Å³, from the stress": 5.8, "Bader charge, e": -1.57, "host atoms' median Bader charges, e": {"Hf": 1.46}}, "search": {"starts": 9, "of which ended in this form": 1, "next lowest ends, in r²SCAN": [{"eV higher, in the large cell": 0.19, "nearest atoms": {"Si": 1}, "shortest distance, Å": 1.68}, {"eV higher, in the large cell": 0.34, "nearest atoms": {"Si": 2, "Hf": 1}, "shortest distance, Å": 1.83}, {"eV higher, in the small cell": 0.47, "nearest atoms": {"Hf": 2}, "shortest distance, Å": 2.04}]}}, {"defect": "O bound to a vacancy on the Si site 4c (number 2)", "the added resistivity in the dilute limit, in µΩ·cm per at.%, as a mean over directions": {"r²SCAN": 46.9, "PBEsol": 45.7, "RPBE": 45.2, "LAK": 44.6}, "the methods' range, as % of their mean": 5, "that resistivity along each axis, in r²SCAN": {"a": 32.9, "b": 76.3, "c": 31.6}, "that resistivity from the small cell, in r²SCAN": {"relaxed": 49.2, "with the host's atoms left on their sites": 52.2, "relaxed, with spin–orbit coupling": 51.9}, "the relaxed defect, in r²SCAN": {"nearest atoms' distances from it, Å (and those of their sites in the perfect crystal)": ["1 Si at 1.74 (1.86)", "2 Hf at 2.14 (2.16)"], "largest move of a host atom, Å": 0.23, "distance from the site's middle, Å": 0.9, "swelling of the crystal at a fixed number of sites, Å³, from the stress": 1.7, "Bader charge, e": -1.53, "host atoms' median Bader charges, e": {"Hf": 1.46}}, "search": {"starts": 6, "of which ended in this form": 2, "next lowest ends, in r²SCAN": [{"eV higher, in the small cell": 0.42, "nearest atoms": {"Hf": 3, "Si": 2}, "shortest distance, Å": 2.07}, {"eV higher, in the small cell": 0.49, "nearest atoms": {"Si": 1, "Hf": 1}, "shortest distance, Å": 1.81}, {"eV higher, in the small cell": 3.17, "nearest atoms": {"Si": 1, "Hf": 2}, "shortest distance, Å": 1.76}]}}], "where it sits": {"about": "Each place's energy over the lowest one's, in eV, with any host atom that it replaces returned to the crystal. Vibrations are left out, and this doesn't say how much dissolves. The energies depend on the host's chemical potentials, and are given at the two outer bounds, where one of its own point defects costs nothing. A compound that forms a second phase first can stop an eV or more short of either. A functional is left out if those defects lack it, or if in it they would form by themselves. A place that is lowest at both bounds is lowest at any composition, and otherwise these don't settle it.", "at the bound that is rich in Hf": {"between the sites": {"r²SCAN": 0.98, "PBEsol": 1.05, "RPBE": 0.95}, "bound to a vacancy on the Hf site": {"r²SCAN": 2.2, "PBEsol": 2.81, "RPBE": 2.08}, "bound to a vacancy on the Si site 4c (number 1)": {"r²SCAN": 0.81, "PBEsol": 0.78, "RPBE": 0.78}, "bound to a vacancy on the Si site 4c (number 2)": {"r²SCAN": 0.0, "PBEsol": 0.0, "RPBE": 0.0}}, "at the bound that is rich in Si": {"between the sites": {"r²SCAN": 0.62, "PBEsol": 0.7, "RPBE": 0.59}, "bound to a vacancy on the Hf site": {"r²SCAN": 0.0, "PBEsol": 0.0, "RPBE": 0.0}, "bound to a vacancy on the Si site 4c (number 1)": {"r²SCAN": 1.38, "PBEsol": 1.66, "RPBE": 1.27}, "bound to a vacancy on the Si site 4c (number 2)": {"r²SCAN": 0.57, "PBEsol": 0.88, "RPBE": 0.5}}, "halfway between those": {"between the sites": {"r²SCAN": 0.52, "PBEsol": 0.43, "RPBE": 0.52}, "bound to a vacancy on the Hf site": {"r²SCAN": 0.81, "PBEsol": 0.97, "RPBE": 0.79}, "bound to a vacancy on the Si site 4c (number 1)": {"r²SCAN": 0.81, "PBEsol": 0.78, "RPBE": 0.78}, "bound to a vacancy on the Si site 4c (number 2)": {"r²SCAN": 0.0, "PBEsol": 0.0, "RPBE": 0.0}}}, "series": ["The resistivity of O between the sites in conductors for wiring", "The resistivity of foreign atoms between the sites of HfSi2", "The resistivity of O in place of an atom in conductors for wiring", "The resistivity of foreign atoms on the Hf site of HfSi2", "The resistivity of foreign atoms on the Si site 4c (number 1) of HfSi2", "The resistivity of foreign atoms on the Si site 4c (number 2) of HfSi2"], "structures, in r²SCAN": {"crystal": {"primitive vectors, Å": [[0.0, 0.0, -3.6406], [-3.6569, 0.0, 0.0], [-1.8285, 7.2977, 0.0]], "atoms, Å": ["Hf -3.6569 1.5438 -2.7304", "Hf -1.8285 5.7539 -0.9101", "Si -1.8285 3.645 -2.7304", "Si -3.6569 3.6527 -0.9101", "Si -1.8285 0.7756 -0.9101", "Si -3.6569 6.5221 -2.7304"], "supercell, in primitive vectors": [[-3, 3, 0], [3, 3, 0], [-3, 1, -2]]}, "O between the sites": {"place in the crystal, Å": [-3.69, 4.949, -0.91], "nearest atoms, from there": ["O 0 0 0", "Si 0.206 -1.624 0", "Hf -1.92 0.837 0", "Hf 1.964 0.803 0", "Si 0.03 1.68 -1.844", "Si 0.03 1.68 1.844", "Si -1.854 -1.349 1.853", "Si -1.854 -1.349 -1.853", "Si 1.929 -1.352 -1.852", "Si 1.929 -1.352 1.852", "Si 0.03 3.147 0", "Si -3.616 -1.315 0", "Si 0.037 -1.302 -3.646", "Si 0.037 -1.302 3.646", "Hf 0.027 -3.431 -1.851", "Hf 0.027 -3.431 1.851", "Si 3.73 -1.321 0", "Hf -1.791 0.804 3.62", "Hf -1.791 0.804 -3.62", "Hf 1.855 0.799 -3.618", "Hf 1.855 0.799 3.618", "Si -3.661 1.597 1.829", "Si -3.661 1.597 -1.829", "Si 3.718 1.589 -1.826", "Si 3.718 1.589 1.826", "Si -1.805 -4.182 0", "Si 1.866 -4.184 0"]}, "O bound to a vacancy on the Hf site": {"place of the site that lost its atom, Å": [-3.657, 1.544, -2.73], "nearest atoms, from there": ["O -1.572 0.563 0.245", "Si -1.603 -0.569 1.618", "Si 1.687 -0.63 1.736", "Si 1.687 -0.638 -1.74", "Si -1.758 -0.85 -1.799", "Si 1.734 2.033 0.012", "Si 0.06 2.09 -1.836", "Si -1.724 2.228 0.047", "Si 1.795 -2.227 -0.003", "Si 0.106 2.15 1.902", "Si -1.834 -2.323 0.022", "Hf 0.001 -3.08 1.821", "Hf -0.001 -3.098 -1.829", "Hf 3.642 0.01 -0.001", "Hf -0.02 0 -3.647", "Hf -0.003 0.017 3.658", "Hf -3.728 -0.03 -0.013", "Si -3.648 2.102 -1.798", "Si -1.832 2.1 -3.655", "Si 1.83 2.111 -3.65", "Si 3.665 2.114 -1.814", "Si -1.827 2.111 3.662", "Si 3.671 2.119 1.817", "Si 1.835 -2.241 3.593", "Si -1.836 -2.25 3.587", "Si 1.836 -2.246 -3.597", "Si -3.686 2.131 1.816"]}, "O bound to a vacancy on the Si site 4c (number 1)": {"place of the site that lost its atom, Å": [-1.828, 3.645, -2.73], "nearest atoms, from there": ["O -0.594 1.539 0", "Si 1.823 -0.009 -1.811", "Si 1.823 -0.009 1.811", "Si -1.872 -0.036 -1.879", "Si -1.872 -0.036 1.879", "Hf 1.879 -2.106 0", "Hf -1.895 -2.113 0", "Hf 0.034 2.114 -1.941", "Hf 0.034 2.114 1.941", "Si -1.831 2.688 0", "Si -0.007 -2.755 -1.804", "Si -0.007 -2.755 1.804", "Si 1.843 2.954 0", "Si -3.619 0.002 0", "Si 0.001 -0.023 -3.63", "Si 0.001 -0.023 3.63", "Si 3.638 0.005 0", "Si -0.004 -4.356 0", "Hf 3.66 2.118 -1.818", "Hf 3.66 2.118 1.818", "Hf 1.834 -2.115 -3.664", "Hf 1.834 -2.115 3.664", "Hf -3.683 2.105 1.839", "Hf -3.683 2.105 -1.839", "Hf -1.844 -2.129 -3.679", "Hf -1.844 -2.129 3.679"]}, "O bound to a vacancy on the Si site 4c (number 2)": {"place in the crystal, Å": [-1.828, 0.776, -0.91], "nearest atoms, from there": ["O 0 0.064 -0.899", "Si 0 -1.361 1.699", "Si 0 -1.494 -1.663", "Hf -1.756 0.809 -1.86", "Hf 1.756 0.809 -1.86", "Hf 1.829 0.766 1.861", "Hf -1.829 0.766 1.861", "Hf 1.863 -2.399 0.036", "Hf -1.863 -2.399 0.036", "Si 0 2.854 1.809", "Si -1.791 2.867 0.004", "Si 1.791 2.867 0.004", "Si 0 2.956 -1.851", "Si -3.579 -0.009 0.001", "Si 3.579 -0.009 0.001", "Si 0 -0.055 3.642", "Si 0 -0.075 -3.719", "Si 3.64 -1.559 -1.817", "Si -3.64 -1.559 -1.817", "Si -3.66 -1.55 1.837", "Si 3.66 -1.55 1.837", "Si 0 -4.454 0.012", "Hf 1.805 -2.303 -3.605", "Hf -1.805 -2.303 -3.605", "Hf 1.807 -2.317 3.631", "Hf -1.807 -2.317 3.631"]}}, "run_times": ["r²SCAN relaxation of the perfect crystal in our DFT code (6 atoms): 64 s on 8 vCPUs (AMD EPYC).", "r²SCAN relaxations from several starts, without symmetry, in our DFT code, 7 runs (72 to 73 atoms): 576 to 2,851 s each on 16 vCPUs (Intel Xeon, Intel Xeon 6975P-C).", "r²SCAN relaxation in our DFT code, in which at least one calculation stopped for want of memory, 9 runs: 114 to 546 s each on 16 vCPUs (AMD EPYC, AMD EPYC 9755, Intel Xeon, Intel Xeon 6975P-C).", "r²SCAN relaxation in our DFT code, 9 runs (216 to 217 atoms): 33 to 62 s each on one H100.", "r²SCAN search for lower electronic states in our DFT code, in which at least one calculation stopped for want of memory, 2 runs: 365 to 1,274 s each on 16 vCPUs (AMD EPYC, Intel Xeon 6975P-C).", "r²SCAN search for lower electronic states in our DFT code, 2 runs (72 to 73 atoms): 37 to 51 s each on one H100.", "PBEsol stresses of the perfect crystal, for its volume, in our DFT code (6 atoms): 99 s on 8 vCPUs (AMD EPYC).", "PBEsol search for lower electronic states in our DFT code (73 atoms): 506 s on 16 vCPUs (Intel Xeon 6975P-C).", "RPBE stresses of the perfect crystal, for its volume, in our DFT code (6 atoms): 98 s on 8 vCPUs (AMD EPYC).", "RPBE search for lower electronic states in our DFT code, 2 runs (72 to 73 atoms): 284 to 865 s each on 16 vCPUs (AMD EPYC, Intel Xeon).", "r²SCAN residual resistivity in our DFT code, in which at least one calculation stopped for want of memory, 4 runs: 155 to 1,154 s each on 16 vCPUs (AMD EPYC, Intel Xeon 6975P-C).", "r²SCAN residual resistivity in our DFT code, 4 runs (216 to 217 atoms): 42 to 56 s each on one H100.", "PBEsol residual resistivity in our DFT code, 2 runs (216 to 217 atoms): 501 to 1,773 s each on 16 vCPUs (AMD EPYC, AMD EPYC 9755).", "RPBE residual resistivity in our DFT code, in which at least one calculation stopped for want of memory, 4 runs: 94 to 777 s each on 16 vCPUs (AMD EPYC, Intel Xeon, Intel Xeon Platinum 8488C).", "RPBE residual resistivity in our DFT code, 4 runs (216 to 217 atoms): 36 to 47 s each on one H100.", "LAK stresses of the perfect crystal, for its volume, in our DFT code (6 atoms): 75 s on 8 vCPUs (AMD EPYC).", "LAK residual resistivity in our DFT code, in which at least one calculation stopped for want of memory, 4 runs: 110 to 318 s each on 16 vCPUs (AMD EPYC, Intel Xeon, Intel Xeon 6975P-C).", "LAK residual resistivity in our DFT code, 4 runs (216 to 217 atoms): 47 to 55 s each on one H100.", "r²SCAN residual resistivity in our DFT code, 7 runs (72 to 73 atoms): 187 to 521 s each on 16 vCPUs (AMD EPYC, AMD EPYC 9755, Intel Xeon, Intel Xeon 6975P-C).", "r²SCAN+SOC residual resistivity in our DFT code, in which at least one calculation stopped for want of memory, 4 runs: 102 to 269 s each on 16 vCPUs (AMD EPYC, Intel Xeon, Intel Xeon 6975P-C).", "r²SCAN+SOC residual resistivity in our DFT code, 4 runs (72 to 73 atoms): 51 to 119 s each on one H100.", "r²SCAN single point on the perfect supercell in our DFT code, 2 runs (72 to 216 atoms): 26 to 86 s each on 16 vCPUs (AMD EPYC).", "PBEsol single point on the perfect supercell in our DFT code (216 atoms): 59 s on 16 vCPUs (AMD EPYC).", "RPBE single point on the perfect supercell in our DFT code (216 atoms): 75 s on 16 vCPUs (AMD EPYC).", "r²SCAN stresses of the perfect crystal, for its volume, in our DFT code (6 atoms): 101 s on 8 vCPUs (AMD EPYC).", "PBEsol search for lower electronic states in our DFT code, in which at least one calculation stopped for want of memory, 3 runs: 327 to 615 s each on 16 vCPUs (AMD EPYC, AMD EPYC 9755).", "PBEsol search for lower electronic states in our DFT code, 3 runs (72 atoms): 19 to 28 s each on one H100.", "RPBE search for lower electronic states in our DFT code, in which at least one calculation stopped for want of memory, 2 runs: 180 to 574 s each on 16 vCPUs (AMD EPYC, Intel Xeon 6975P-C).", "RPBE search for lower electronic states in our DFT code, 2 runs (72 atoms): 25 to 29 s each on one H100.", "PBEsol residual resistivity in our DFT code, in which at least one calculation stopped for want of memory, 2 runs: 93 to 906 s each on 16 vCPUs (AMD EPYC, Intel Xeon).", "PBEsol residual resistivity in our DFT code, 2 runs (216 atoms): 34 s each on one H100.", "r²SCAN search for lower electronic states in our DFT code, 2 runs (72 atoms): 691 to 878 s each on 16 vCPUs (AMD EPYC)."]}